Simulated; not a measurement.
{"formula": "BaMgS2", "space_group": "Pmmn", "property": "refractive index and optical absorption", "method": {"name": "r²SCAN+rVV10 by independent particles, moved to HSE06's gap, without excitons, local fields, phonons or spin–orbit coupling", "program": "dft", "known_error": "In our tests on 54 crystals with direct gaps over 1.2 eV, it missed the refractive index measured below the gap by 3% on average, while Abbe numbers were about a quarter too high, and absorption near the edge was often only half the measured."}, "notes": ["The onsets share the error of HSE06's gap. In our tests on 150 semiconductors to which it gave 1 to 4 eV, HSE06 missed the measured gap by 0.3 eV on average, and was up to about 1 eV too narrow in ionic ones.", "The remaining notes are on the crystal's structure and ground state.", "The gap in r²SCAN+rVV10 is typically 20 to 30% too narrow, by our tests."], "structure": {"origin_choice": 2, "cell": {"a": 4.22, "b": 5.037, "c": 9.474}, "sites": [["Ba", "2a", 0.25, 0.25, 0.1738], ["Mg", "2a", 0.25, 0.25, 0.5869], ["S", "2a", 0.25, 0.25, 0.8474], ["S", "2b", 0.25, 0.75, 0.5609]], "relaxed_in": "r²SCAN+rVV10", "starting_structure": "a calculated one from the Open Quantum Materials Database"}, "values": {"refractive_index_at_long_wavelengths": 2.15, "electronic_permittivity": 4.61, "refractive_index_at_589_nm": 2.23, "refractive_index_at_589_nm_by_polarisation": {"along a": 2.2, "along b": 2.24, "along c": 2.25}, "birefringence_at_long_wavelengths": 0.046, "birefringence_at_589_nm": 0.056, "abbe_number": 19, "onset_of_direct_absorption_at_1_per_μm_eV": 3.61, "onset_above_band_gap_eV": 0.39, "onset_of_direct_absorption_at_10_per_μm_eV": 4.38, "direct_absorption_at_589_nm_per_μm": 0, "efficiency_of_an_ideal_solar_cell_0.5_μm_thick_by_direct_absorption_percent": 0.8}, "ground_state": {"method": "r²SCAN+rVV10", "program": "dft", "energy_above_hull_meV_per_atom": 18, "magnetic_order": "none"}, "notes_on_the_results": {"notes": ["Every transition is moved up by 0.60 eV, which makes the least direct gap 3.23 eV, as in HSE06. That is also its band gap.", "The transition across r²SCAN+rVV10's least direct gap, at Γ, is forbidden or nearly so: its Kane energy 2|p|²/m is under 0.01 eV. The first transition at that point whose mean Kane energy is 1 eV or more lies 0.26 eV higher.", "Direct absorption that is under 1 per μm, but can still matter in a thick piece, begins at the least direct gap of 3.23 eV.", "Some polarisation reaches 1 per μm at 3.50 eV, and at 4.03 eV all of them do, a spread of 0.53 eV. By axis, it is first reached at 3.50 eV along a, 3.90 eV along b and 4.03 eV along c.", "Up to 10 eV, the mean ε₂, smoothed by 0.1 eV, has a peak of 9.2 at 6.8 eV."]}, "run_times": {"this_property": ["HSE06 single point with band energies (8 atoms, 64 k-points, bands at 2 k-points): 12 s on 16 vCPUs (Intel Xeon).", "r²SCAN+rVV10 single point with independent-particle optics (8 atoms, 80 k-points, 40-point k-mesh for the optics, 80 bands, k·p interpolation between the k-points): 30 s on 4 vCPUs (AMD EPYC).", "r²SCAN+rVV10 single point with independent-particle optics (8 atoms, 80 k-points, 1 k-point for the optics, 27 empty bands): 17 s on 4 vCPUs (AMD EPYC).", "Together these used 6.3 vCPU-minutes."]}}